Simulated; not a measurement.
{"formula": "RbEuMnO3", "space_group": "Cmcm", "property": "electric field gradients and quadrupole couplings", "method": {"name": "r²SCAN+U (U = 1.7 eV on Mn)", "program": "dft", "known_error": "In our tests on 74 crystals, none a known magnet or with a U, 83 quadrupole couplings lay typically 10% from the measured ones, but small ones can be far off, and in four salts with nearly degenerate d orbitals Fe's Mössbauer splittings were mostly 1.6 to 3 times too large."}, "notes": ["The gradients are for atoms at rest. Vzz is the tensor's principal value of largest size. A coupling is the size of eQVzz/h, for the isotope's tabulated quadrupole moment Q (Stone, IAEA, INDC(NDS)-0833, 2021). A site's number counts its element's sites in the structure's order.", "Spin–orbit coupling is left out, which can move the gradients at and beside Eu. In our tests it moved some heavy elements' by next to nothing, and Bi's in Bi₂Se₃ by over half.", "The gradients are those of the magnetic state, whose order, uneven filling of the orbitals or slight distortion can give a site a gradient or an asymmetry that the structure's symmetry forbids. Where it makes a site's atoms differ, the largest is given. An NQR line leaves out the hyperfine field of that order, which would split it.", "The remaining notes are on the crystal's structure and ground state.", "r²SCAN puts Eu's filled 4f levels too high, which narrows the gap of a compound of divalent Eu or closes it, and its volume can be 5% too small. It also binds trivalent Eu too weakly, by about 0.6 eV for each Eu atom beyond its usual error, in our test against measurement.", "Beside the open 4f shell of trivalent Ce, Eu or Yb, the gap in r²SCAN+U usually opens at the 4f levels, and was 4 to 8 times too narrow in our tests on five oxides.", "r²SCAN+U can choose the wrong magnetic order, or give one to a crystal that really has none."], "caution": "Some of these results are doubtful; see the notes after them.", "structure": {"cell": {"a": 3.639, "b": 12.653, "c": 9.644}, "sites": [["Rb", "4c", 0, 0.2759, 0.25], ["Eu", "4a", 0, 0, 0], ["Mn", "4c", 0, 0.5488, 0.25], ["O", "4c", 0, 0.9665, 0.25], ["O", "8f", 0, 0.3931, 0.5634]], "relaxed_in": "r²SCAN+U (U = 1.7 eV on Mn)", "starting_structure": "a calculated one from the Open Quantum Materials Database"}, "values": {"sites": {"Rb": {"Vzz_1e21_V_per_m2": 4.06, "asymmetry": 0.14, "isotope": "87Rb", "quadrupole_coupling_size_MHz": 13.1, "highest_NQR_line_MHz": 6.57}, "Eu": {"Vzz_1e21_V_per_m2": null}, "Mn": {"Vzz_1e21_V_per_m2": -8.21, "asymmetry": 0.65, "Vzz_axis": "along c", "isotope": "55Mn", "quadrupole_coupling_size_MHz": 65.5, "highest_NQR_line_MHz": 18.4}, "O1": {"Vzz_1e21_V_per_m2": 3.26, "asymmetry": 0.93, "isotope": "17O", "quadrupole_coupling_size_MHz": 2.02, "highest_NQR_line_MHz": 0.54}, "O2": {"Vzz_1e21_V_per_m2": 2.74, "asymmetry": 0.91, "isotope": "17O", "quadrupole_coupling_size_MHz": 1.7, "highest_NQR_line_MHz": 0.455}}}, "ground_state": {"method": "r²SCAN+U", "program": "dft", "energy_above_hull_meV_per_atom": 95, "magnetic_order": "antiferromagnetic"}, "notes_on_the_results": {"notes": ["In 10²¹ V/m², Vzz comes out as +17.7 (asymmetry 0.69) at Eu. That isn't given as a value, since the f shell isn't half full, and this calculation can't be relied on for which of its orbitals are filled.", "By Löwdin's projections, Mn's d orbitals hold 5.28 electrons, and dxy + dx²−y² − (dxz + dyz)/2 − dz² is 0.00, with z along the axis of Vzz. These counts move charge from anions to cations, so they compare only between sites with like neighbours, and to about 0.03 electron. A positive imbalance makes Vzz more positive, but uneven p orbitals, which aren't counted, often outweigh it.", "Where the asymmetry is near 1, Vzz's sign and axis say little.", "The remaining notes are on the crystal's structure and ground state.", "Its Eu has a moment of about 6 μB, which marks it as trivalent, or nearly so. The real trivalent ion has no moment in its ground state, since its orbital moment, which is left out here, cancels its spin. r²SCAN+U also puts its one empty majority-spin 4f level at or just above the Fermi level, which closes any real gap or makes it far too narrow.", "In its magnetic order, a distortion strains the crystal by up to 0.3% and shifts atoms by up to 0.02 Å, which is averaged out in the structure that is given.", "The electrons with a U may settle in several states, and this is the lowest that a search found in this cell."]}, "run_times": {"this_property": ["r²SCAN+U single point with electric field gradients (24 atoms, 90 k-points, spin-polarised): 2.3 min on 16 vCPUs (Intel Xeon).", "r²SCAN+U single point (24 atoms, 90 k-points, spin-polarised): 2.3 min on 16 vCPUs (Intel Xeon).", "Together these used 74 vCPU-minutes."]}}